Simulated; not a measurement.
{"formula": "Sr3FeTa2O9", "space_group": "C2/m", "property": "effective masses", "method": {"name": "r²SCAN+U without spin–orbit coupling or phonons, as the bare bands' conductivity masses, averaged over each edge's carriers at 300 K", "program": "The DFT code and BoltzTraP2 26.3.1"}, "notes": ["A carrier's mass is the harmonic mean over directions.", "The distance to the next band is the least at one k-point, among the states within 0.1 eV of the edge.", "The masses are averaged over magnetic domains.", "Spin–orbit coupling on its heavy atoms can change the masses markedly.", "The moments are held in their order, which a real crystal may have lost at 300 K. Another order, even of nearly the same energy, can halve or double a heavy mass.", "These masses can depend strongly on the U, and with the same U two codes differed by a quarter in one of our tests. Real carriers in such a crystal may hop as small polarons, which are left out.", "The remaining notes are on the crystal's structure and ground state.", "In our tests on oxides, the gap in r²SCAN with a U missed measured ones by 0.5 eV on average, and was about as often too wide as too narrow.", "r²SCAN+U can choose the wrong magnetic order, or give one to a crystal that really has none.", "With a U, an order of the d orbitals can distort a crystal far more than it really does."], "caution": "Some of these results are doubtful; see the notes after them.", "structure": {"cell": {"a": 9.892, "b": 5.64, "c": 7.03, "beta": 90.3}, "sites": [["Sr", "2a", 0, 0, 0], ["Sr", "4i", 0.3353, 0, 0.6606], ["Fe", "2c", 0, 0, 0.5], ["Ta", "4i", 0.3347, 0, 0.1755], ["O", "2b", 0, 0.5, 0], ["O", "4e", 0.25, 0.25, 0], ["O", "4i", 0.1771, 0, 0.3313], ["O", "8j", 0.0804, 0.2533, 0.68]], "relaxed_in": "r²SCAN+U (U = 2.5 eV on Fe)", "starting_structure": "a calculated one from the Alexandria database"}, "values": {"electron_mass_mₑ": 0.84, "electron_masses_by_direction_mₑ": {"at 2° from c": 1.1, "across that direction": 0.75}, "electron_density_of_states_mass_mₑ": 0.8, "effective_density_of_conduction_states_at_300_K_per_cm3": 1.8e+19, "distance_to_the_next_conduction_band_of_its_spin_eV": 0.08, "hole_mass_mₑ": 7.0, "hole_masses_by_direction_mₑ": {"at 5° from a": 3.3, "along b": 10, "at 5° from the normal to the ab plane": 49}, "hole_density_of_states_mass_mₑ": 9.8, "effective_density_of_valence_states_at_300_K_per_cm3": 7.7e+20, "distance_to_the_next_valence_band_of_its_spin_eV": 1.3}, "ground_state": {"method": "r²SCAN+U", "program": "dft", "energy_above_hull_meV_per_atom": 5, "magnetic_order": "antiferromagnetic"}, "notes_on_the_results": {"notes": ["The magnetic cell is twice as large as the crystal's primitive cell. That folds the bands, so the next band can be the same one, brought from another wavevector.", "The remaining notes are on the crystal's structure and ground state.", "The crystal's relaxation began in space group P-3m1 with 15 atoms in the primitive cell, and didn't keep that symmetry.", "The lowest calculated mixture of competing phases rests on the fitted energy of Fe, with which that metal's compounds are usually off by 0.1 eV for each of its atoms, and seldom by over 0.3. Alloys and other metal-rich compounds of Fe are left out in r²SCAN+U, and one of them might lower the mixture."], "on_the_method": {"known_error": "We have no test on magnets or on bands as narrow as its holes', whose masses depend strongly on the functional and the U, and whose real carriers often hop as small polarons."}}, "run_times": {"this_property": ["r²SCAN+U single point with band energies, 5 runs (30 atoms, 120 k-points, spin-polarised): from 64 s (bands at 74 k-points) to 2.9 min (bands at 320 k-points) on 16 vCPUs (AMD EPYC), summing to 9.9 min.", "BoltzTraP2, band interpolation and Boltzmann transport (30 atoms, 6 bands, 599 irreducible k-points): 7 s on 4 vCPUs (Intel Xeon).", "Together these used 2.7 vCPU-hours."]}}